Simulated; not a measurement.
{"title": "Electromigration barriers: the Al adatom on reconstructed Al3Sc(210)", "crystal": {"formula": "Al3Sc", "structure": "L12", "space group": "Pm-3m (221)", "r²SCAN conventional cell's edges in Å, and its angles": [4.087, 4.087, 4.087, 90.0, 90.0, 90.0]}, "face": "A bare cut that is reconstructed in two of its own cells, with periods of 10.0 and 8.2 Å, at 66° and 0° to [001]. That is the lowest such form that was found, 0.08 J/m² under the relaxed ideal cut in r²SCAN, without spin. The learned potentials PET-MAD and PET-OMat, and our earlier runs of defects on this face, proposed such forms, and DFT relaxed the likely ones. A wider reconstruction, or another cut or composition, may be lower still. It has Al outermost. The face was chosen before that search, among relaxed ideal cuts. Of this plane's 2 cuts this was the lowest in r²SCAN, at the exact composition. Those cuts are all between whole layers. A face with only part of its top layer wasn't among them, and can be lower.", "method": "Plane-wave PAW DFT, in a periodic slab of 132 atoms, 9.8 Å thick, with its lowest layers held, about 15 Å of vacuum and a dipole correction, at the perfect crystal's lattice at 0 K, with no spin–orbit coupling or zero-point energy. The learned potential PET-MAD proposed the starting structures, and gives none of the values. Structures and vibrations are r²SCAN's, without spin, with 0.25 eV of Gaussian smearing and k-points about 0.21 Å⁻¹ apart. Energies are single points on an interpolated mesh that is twice as fine, extrapolated from 0.15 eV of smearing to none, each with a search for lower electronic and magnetic states at 0.34 Å⁻¹. PBEsol and RPBE take those structures, scaled to their own volumes of the crystal. The smooth cutoff's middle is 360 eV in r²SCAN and 360 eV in the others. The vibrations of form 3, form 2, form 4, form 5, form 6, form 8 and form 9 were run separately, in 60 minutes on an H100, and aren't among its listed runs.", "lab_check": "This method missed its lab check. The main method differed from 11 measured barriers of a metal's own adatom, on faces of Al, Cu, Ir, Rh and W, by 22% on average (9 too high), and gave no value for 1 more. Our limit for passing is 20%. Vacancies, formation energies and compounds' faces are unchecked.", "our_tests": "In r²SCAN, on pure metals, larger slabs moved 47 defects' easiest barriers on average by 5% of their mean size (0.29 eV at most, and 8 by over 10%), their formation energies by 10% (0.22 eV, and 22), and 39 activation energies by 4% (0.28 eV, and 7). Denser k-points moved barriers and activation energies by under 1% on average, and δD's prefactor by up to twofold. Compounds' faces weren't tested so. A search can miss a lower form or route. ", "about": "As this defect travels it carries 1 Al atom with it. A migration barrier is the highest saddle of the lowest route found on which the defect advances without end, over the lowest form that has the same atoms, which needn't lie on that route. How much it carries depends on its number too, so the activation energy adds its formation energy, with atoms taken from or given to the bulk. That is an effective energy at 300 °C, with the chemical potentials that the bulk's single defects set at the exact composition. δD is its number per area in equilibrium, with its vibrations' entropy, times its diffusion coefficient and an atom's volume, on a terrace with no steps or thermal expansion. Neither δD nor the activation energy is given where it forms for under 0.15 eV in this slab, since a face with so cheap a defect wouldn't stay in this form. Rates are from classical harmonic transition-state theory, with the forms in equilibrium with each other, and are poor for barriers under about 0.15 eV. All methods use r²SCAN's vibrations of all the free atoms, in which any mode under 0.7 THz counts as that, but for a saddle's unstable one. Diffusion is that of a walk on the listed hops. A hop with no prefactor of its own takes that of r²SCAN's limiting one, and a form with no vibrations of its own takes the entropy of r²SCAN's lowest. The walk's count of parallel paths can be threefold off. The temperatures stand for a working chip, an accelerated test and the hottest step in making its wiring, at zero pressure. The current's force isn't calculated here. Lengths are in Å, volumes in Å³, charges in e and moments in μB. Bader charges are rough, and are left out where the program found their basins unstable.", "search": {"about": "The potential tried the extra atom's hops, alone and in exchange with a neighbour. The defect could have at most two further misplaced atoms or empty sites, within about 5 Å, and no deeper than 1.6 Å, not counting any rise of the reconstruction. That width left out its displaced neighbours. It sought no saddle over 7 eV. r²SCAN screened the likely hops by single points, and refined the lowest routes by climbing-image elastic bands.", "on the potential": {"forms": 33, "elastic bands": 1671}, "in r²SCAN": {"single points": 44, "relaxations": 16, "elastic bands": 21}}, "effective formation energy of its lowest form, eV": {"r²SCAN": 0.03, "PBEsol": 0.0, "RPBE": -0.01, "spread": "0.04 eV"}, "supercell": [[12.2599, 9.138, 0.0], [-12.2599, 9.138, 0.0], [0.0, 0.0, 24.0]], "top layers of the clean face, in r²SCAN": {"Al": {}, "Sc": {}}, "forms, with energies over each method's lowest": [{"form": 1, "energy, eV": {"r²SCAN": 0.0, "PBEsol": 0.14, "RPBE": 0.0}, "in r²SCAN": {"parts": [{"part": "Al adatom", "height over the top": -0.61, "straight beneath": "Al, 9.2 down", "neighbours": {"Al": "2 at 2.74, 1 at 2.76, 1 at 2.79", "Sc": "2 at 2.97"}}], "other atoms far off any site, with that distance": [["Al", 0.72]], "structure": {"elements, in order": "Al36Sc12Al67Sc18", "positions": [[0.0, 2.7414, 6.5], [-8.1733, 11.8794, 6.5], [2.0433, 7.3104, 6.5], [6.13, 7.3104, 6.5], [-10.2166, 10.0518, 7.4138], [-6.13, 10.0518, 7.4138], [0.0, 8.2242, 8.3276], [4.0866, 8.2242, 8.3276], [2.0433, 3.6552, 8.3276], [-6.13, 12.7932, 8.3276], [2.0433, 6.3966, 9.2414], [6.13, 6.3966, 9.2414], [4.0867, 11.8794, 6.5], [8.1733, 11.8794, 6.5], [-6.13, 7.3104, 6.5], [-2.0433, 7.3104, 6.5], [6.13, 10.0518, 7.4138], [10.2166, 10.0518, 7.4138], [-8.1733, 8.2242, 8.3276], [-4.0867, 8.2242, 8.3276], [6.13, 12.7932, 8.3276], [-2.0433, 3.6552, 8.3276], [-6.13, 6.3966, 9.2414], [-2.0433, 6.3966, 9.2414], [-4.0866, 11.8794, 6.5], [0.0, 11.8794, 6.5], [-2.0433, 16.4484, 6.5], [2.0433, 16.4484, 6.5], [-2.0433, 10.0518, 7.4138], [2.0433, 10.0518, 7.4138], [8.1733, 8.2242, 8.3276], [0.0, 17.3622, 8.3276], [-2.0433, 12.7932, 8.3276], [2.0433, 12.7932, 8.3276], [-2.0433, 15.5346, 9.2414], [2.0433, 15.5346, 9.2414], [0.0, 5.4828, 7.4138], [4.0866, 5.4828, 7.4138], [0.0, 1.8276, 9.2414], [-8.1733, 10.9656, 9.2414], [4.0867, 14.6208, 7.4138], [-4.0867, 5.4828, 7.4138], [4.0867, 10.9656, 9.2414], [8.1733, 10.9656, 9.2414], [-4.0866, 14.6208, 7.4138], [0.0, 14.6208, 7.4138], [-4.0866, 10.9656, 9.2414], [0.0, 10.9656, 9.2414], [0.0006, 4.5767, 10.1797], [4.0773, 4.5685, 10.2024], [-10.2102, 9.121, 10.1707], [-6.1287, 9.1245, 10.1672], [2.0466, 2.7507, 11.0818], [-6.1406, 11.9104, 11.0477], [0.0116, 0.8874, 11.985], [-8.1714, 10.045, 12.0026], [2.0483, 5.5098, 12.0681], [6.1179, 5.4956, 12.0561], [2.0157, 8.2404, 12.9546], [6.1289, 8.2055, 13.0979], [-0.0344, 6.4208, 14.0409], [4.1472, 6.4062, 14.0706], [1.9999, 1.7482, 13.7576], [-6.063, 10.9794, 13.6194], [2.0217, 4.7731, 14.7774], [3.1743, 2.724, 15.9239], [-2.1463, 2.2343, 16.103], [0.3661, 2.9144, 15.7075], [2.0606, 7.3412, 15.5708], [-6.0983, 13.7223, 14.7724], [4.0972, 13.7103, 10.1852], [-4.0876, 4.5738, 10.1916], [6.1243, 9.1226, 10.1685], [10.2151, 9.1192, 10.1547], [6.1398, 11.8883, 11.0805], [-2.0485, 2.7846, 11.028], [4.0804, 10.0413, 11.9991], [8.1609, 10.0345, 11.9847], [-6.1233, 5.5073, 12.0603], [-2.0487, 5.5108, 12.0972], [-6.1048, 8.2371, 12.9586], [-2.0482, 8.2667, 13.0431], [-8.2438, 6.4026, 14.0686], [-4.0537, 6.422, 14.0459], [6.1299, 10.8921, 13.7739], [-2.0322, 1.7964, 13.5436], [-6.1157, 4.7739, 14.7688], [7.5296, 11.9542, 15.8102], [2.1543, 11.1968, 16.241], [4.6118, 12.0082, 15.758], [-6.1708, 7.3356, 15.5735], [-2.0265, 4.6814, 14.8846], [-4.0882, 13.7171, 10.1618], [0.0006, 13.7141, 10.1665], [-2.0424, 9.1223, 10.145], [2.0389, 9.1236, 10.161], [-2.0418, 11.8921, 11.0659], [2.0463, 11.9125, 11.0398], [-4.051, 10.0444, 12.0206], [-0.0343, 10.0467, 12.0188], [-2.041, 14.6749, 12.083], [2.0482, 14.6353, 12.0685], [10.2209, 8.2211, 12.9246], [-10.2297, 8.2056, 13.1023], [8.1477, 6.4136, 14.0131], [0.0367, 15.5425, 14.0332], [-2.0535, 11.0238, 13.9122], [1.9984, 10.9875, 13.6215], [-2.0547, 13.8242, 14.827], [-0.2067, 12.113, 15.6668], [-6.4292, 11.4108, 16.1582], [-3.9494, 12.1157, 15.6411], [-2.0474, 16.4151, 15.5552], [2.0554, 13.6063, 14.8022], [-2.0414, 7.3235, 15.6716], [-0.0168, 7.2982, 11.1263], [4.0952, 7.2974, 11.1497], [-0.0016, 3.6816, 12.8833], [4.0617, 3.6494, 12.9835], [-0.1544, 0.1407, 14.8499], [-8.074, 9.3093, 14.8231], [-8.1848, 7.2918, 11.1558], [-4.0697, 7.3014, 11.1231], [4.1118, 12.8048, 12.9081], [-4.0844, 3.6637, 12.9393], [3.9737, 9.2891, 14.8279], [8.3115, 9.2824, 14.828], [8.1472, 7.2883, 11.1276], [0.0257, 16.4214, 11.1271], [-4.0561, 12.8446, 12.8366], [-0.0274, 12.8374, 12.8548], [-4.1507, 9.2676, 14.915], [0.0503, 9.2747, 14.8948]]}}}, {"form": 2, "energy, eV": {"r²SCAN": 0.0, "PBEsol": 0.13, "RPBE": 0.0}, "in r²SCAN": {"parts": [{"part": "Al adatom", "height over the top": -0.6, "straight beneath": "Al, 9.2 down", "neighbours": {"Al": "2 at 2.74, 1 at 2.76, 1 at 2.79", "Sc": "2 at 2.97"}}], "its vibrations' entropy over form 1's, in k": 0.6, "its share of these defects at 300 °C": 0.23, "note": "It has an unstable vibration, of 0.53i THz, and so may not be a minimum, though that counts here as a soft, stable one."}}, {"form": 3, "energy, eV": {"r²SCAN": 0.01, "PBEsol": 0.0, "RPBE": 0.07}, "in r²SCAN": {"parts": [{"part": "Al adatom", "height over the top": -0.64, "straight beneath": "Al, 9.1 down", "neighbours": {"Al": "2 at 2.74, 1 at 2.77, 1 at 2.80", "Sc": "2 at 2.96"}}], "other atoms far off any site, with that distance": [["Al", 0.67]], "its vibrations' entropy over form 1's, in k": -0.7, "its share of these defects at 300 °C": 0.06}}, {"form": 4, "energy, eV": {"r²SCAN": 0.02, "PBEsol": 0.1, "RPBE": 0.04}, "in r²SCAN": {"parts": [{"part": "Al adatom", "height over the top": -0.62, "straight beneath": "Al, 9.2 down", "neighbours": {"Al": "2 at 2.74, 1 at 2.77, 1 at 2.80", "Sc": "2 at 2.96"}}], "its vibrations' entropy over form 1's, in k": 0.6, "its share of these defects at 300 °C": 0.32}}, {"form": 5, "energy, eV": {"r²SCAN": 0.04, "PBEsol": 0.08, "RPBE": 0.07}, "in r²SCAN": {"parts": [{"part": "Al adatom", "height over the top": -0.63, "straight beneath": "Al, 9.1 down", "neighbours": {"Al": "2 at 2.73, 1 at 2.76, 1 at 2.80", "Sc": "2 at 2.94"}}], "its vibrations' entropy over form 1's, in k": -0.1, "its share of these defects at 300 °C": 0.11}}, {"form": 6, "energy, eV": {"r²SCAN": 0.09, "PBEsol": 0.17, "RPBE": 0.13}, "in r²SCAN": {"parts": [{"part": "Al adatom", "height over the top": -0.29, "straight beneath": "no atom", "neighbours": {"Al": "3 at 2.59, 1 at 2.67", "Sc": "2 at 3.20"}}], "other atoms far off any site, with that distance": [["Al", 1.02], ["Al", 1.02], ["Al", 0.79], ["Al", 0.79]], "its vibrations' entropy over form 1's, in k": -2.8}}, {"form": 7, "energy, eV": {"r²SCAN": 0.11, "PBEsol": 0.39, "RPBE": 0.14}, "in r²SCAN": {"parts": [{"part": "Al adatom", "height over the top": -0.13, "straight beneath": "no atom", "neighbours": {"Al": "2 at 2.61, 1 at 2.63, 1 at 2.71", "Sc": "2 at 3.21"}}], "other atoms far off any site, with that distance": [["Al", 1.57], ["Al", 1.56], ["Al", 1.25], ["Al", 1.24], ["Al", 0.99], ["Al", 0.71], ["Al", 0.71]]}}, {"form": 8, "energy, eV": {"r²SCAN": 0.12, "PBEsol": 0.27, "RPBE": 0.17}, "in r²SCAN": {"parts": [{"part": "Al vacancy", "site's depth under the top": 0.0}, {"part": "Al adatom", "height over the top": -0.22, "straight beneath": "no atom", "neighbours": {"Al": "1 at 2.60, 1 at 2.61, 1 at 2.64, 1 at 2.67", "Sc": "1 at 3.15"}}, {"part": "Al adatom", "height over the top": -0.22, "straight beneath": "no atom", "neighbours": {"Al": "1 at 2.60, 1 at 2.61, 1 at 2.64, 1 at 2.67", "Sc": "1 at 3.15"}}], "the parts' distances from each other": [3.94, 3.94, 7.81], "other atoms far off any site, with that distance": [["Al", 0.97], ["Al", 0.97], ["Al", 0.9], ["Al", 0.9], ["Al", 0.62], ["Al", 0.62]], "its vibrations' entropy over form 1's, in k": -1.7}}, {"form": 9, "energy, eV": {"r²SCAN": 0.16, "PBEsol": 0.16, "RPBE": 0.2}, "in r²SCAN": {"parts": [{"part": "Al adatom", "height over the top": 0.01, "straight beneath": "Sc, 8.9 down", "neighbours": {"Al": "2 at 2.67, 1 at 2.69, 1 at 2.71, 1 at 2.74"}}], "other atoms far off any site, with that distance": [["Al", 0.79], ["Al", 0.75]], "its vibrations' entropy over form 1's, in k": -2.3}}, {"form": 10, "energy, eV": {"r²SCAN": 0.39, "PBEsol": 0.47, "RPBE": 0.35}, "in r²SCAN": {"parts": [{"part": "Al adatom", "height over the top": -0.02, "straight beneath": "Sc, 8.8 down", "neighbours": {"Al": "1 at 2.65, 2 at 2.70, 1 at 2.74, 1 at 2.90, 1 at 3.12"}}], "other atoms far off any site, with that distance": [["Al", 1.0], ["Al", 0.78]]}}], "hops, with energies likewise": [{"hop": 1, "from form": 1, "to form": 3, "moves": ["Al goes 1.04 Å", "Al goes 0.78 Å"], "saddle, eV": {"r²SCAN": 0.04, "PBEsol": 0.07, "RPBE": 0.09}, "note": "To within 0.15 Å, its saddle is also that of this hop in another orientation, and they share its rate in the diffusion."}, {"hop": 2, "from form": 8, "to form": 7, "moves": ["Al goes 2.07 Å", "Al goes 1.84 Å, from Al's site to off the sites"], "saddle, eV": {"r²SCAN": 0.25, "PBEsol": 0.44, "RPBE": 0.25}}, {"hop": 3, "from form": 7, "to form": 7, "moves": ["Al goes 2.2 Å", "Al goes 2.19 Å", "Al goes 2.02 Å, from Al's site to off the sites", "Al goes 2.01 Å, from off the sites to Al's site"], "saddle, eV": {"r²SCAN": 0.39, "PBEsol": 0.61, "RPBE": 0.38}, "r²SCAN Vineyard prefactor from form 1, THz": 0.56}, {"hop": 4, "from form": 9, "to form": 10, "moves": ["Al goes 1.48 Å", "Al goes 1.23 Å, from Al's site to off the sites"], "saddle, eV": {"r²SCAN": 0.41, "PBEsol": 0.46, "RPBE": 0.36}}, {"hop": 5, "from form": 9, "to form": 6, "moves": ["Al goes 2.65 Å, from off the sites to Al's site", "Al goes 2.13 Å, from Al's site to off the sites", "Al swings aside and back"], "saddle, eV": {"r²SCAN": 0.68, "PBEsol": 0.74, "RPBE": 0.63}, "note": "To within 0.15 Å, its saddle is also that of hops 6 and 7, and they share its rate in the diffusion."}, {"hop": 6, "from form": 10, "to form": 6, "moves": ["Al goes 2.42 Å, from off the sites to Al's site", "Al goes 1.73 Å, from Al's site to off the sites", "Al goes 0.96 Å"], "saddle, eV": {"r²SCAN": 0.68, "PBEsol": 0.74, "RPBE": 0.63}, "note": "To within 0.15 Å, its saddle is also that of hops 5 and 7, and they share its rate in the diffusion."}, {"hop": 7, "from form": 9, "to form": 8, "moves": ["Al goes 2.68 Å", "Al goes 1.97 Å, from Al's site to off the sites", "Al goes 2.26 Å, from Al's site to off the sites", "Al goes 1.97 Å, from Al's site to off the sites"], "saddle, eV": {"r²SCAN": 0.68, "PBEsol": 0.74, "RPBE": 0.63}, "note": "To within 0.15 Å, its saddle is also that of hops 5 and 6, and they share its rate in the diffusion."}, {"hop": 8, "from form": 7, "to form": 9, "moves": ["Al goes 2.51 Å, from Al's site to off the sites", "Al goes 2.17 Å, from off the sites to Al's site", "Al goes 2.02 Å, from off the sites to Al's site", "Al goes 1.97 Å, from off the sites to Al's site", "Al goes 1.81 Å, from off the sites to Al's site"], "saddle, eV": {"r²SCAN": 0.74, "PBEsol": 0.95, "RPBE": 0.66}}, {"hop": 9, "from form": 9, "to form": 3, "moves": ["Al goes 2.88 Å"], "saddle, eV": {"r²SCAN": 0.77, "PBEsol": 0.67, "RPBE": 0.73}, "note": "To within 0.15 Å, its saddle is also that of hop 10, and they share its rate in the diffusion."}, {"hop": 10, "from form": 9, "to form": 4, "moves": ["Al goes 2.93 Å", "Al goes 1.12 Å"], "saddle, eV": {"r²SCAN": 0.77, "PBEsol": 0.67, "RPBE": 0.73}, "note": "To within 0.15 Å, its saddle is also that of hop 9, and they share its rate in the diffusion."}, {"hop": 11, "from form": 4, "to form": 7, "moves": ["Al goes 4.16 Å", "Al goes 1.52 Å, from Al's site to off the sites", "Al goes 1.39 Å, from Al's site to off the sites", "Al goes 1.32 Å, from Al's site to off the sites", "Al goes 1.31 Å, from Al's site to off the sites"], "saddle, eV": {"r²SCAN": 1.21, "PBEsol": 1.11, "RPBE": 1.04}, "r²SCAN Vineyard prefactor from form 1, THz": 12.0, "note": "To within 0.15 Å, its saddle is also that of hop 12, and they share its rate in the diffusion."}, {"hop": 12, "from form": 1, "to form": 7, "moves": ["Al goes 4.13 Å", "Al goes 1.35 Å, from Al's site to off the sites", "Al goes 1.3 Å, from Al's site to off the sites", "Al goes 1.26 Å, from Al's site to off the sites"], "saddle, eV": {"r²SCAN": 1.21, "PBEsol": 1.11, "RPBE": 1.04}, "r²SCAN Vineyard prefactor from form 1, THz": 12.0, "note": "To within 0.15 Å, its saddle is also that of hop 11, and they share its rate in the diffusion."}], "directions": {"along [001]": {"the hops in one period of r²SCAN's route, each in some orientation and sense": [3], "limiting hop": {"r²SCAN": 3, "PBEsol": 3, "RPBE": 3}, "migration barrier, eV": {"r²SCAN": 0.39, "PBEsol": 0.61, "RPBE": 0.38, "spread": "0.23 eV, or 49% of their mean size"}, "form 1 isn't on this route, whose barrier from its own lowest form is, in eV": {"r²SCAN": 0.28, "PBEsol": 0.22, "RPBE": 0.24}, "rates": {"r²SCAN unstable mode, i THz": 1.3, "r²SCAN Vineyard prefactor from form 1, in the fixed cell, THz": 0.56, "modes too soft to be harmonic, which count as 0.7 THz, with a slightly unstable one negative": [0.6], "prefactor in a method with another limiting hop or lowest form, from r²SCAN's vibrations of those, as used, THz": {"PBEsol": 1.1, "RPBE": 0.3}, "log10 of the passages over one such saddle each way, per second, over the number of defects in the lowest form": {"100 °C": {"r²SCAN": 6.4, "PBEsol": 3.9, "RPBE": 6.3, "spread": 2.5}, "300 °C": {"r²SCAN": 8.3, "PBEsol": 6.7, "RPBE": 8.1, "spread": 1.6}, "400 °C": {"r²SCAN": 8.8, "PBEsol": 7.5, "RPBE": 8.6, "spread": 1.3}}}, "log10 of the defect's own diffusion coefficient at 300 °C, in cm²/s": {"r²SCAN": -6.8, "PBEsol": -7.9, "RPBE": -6.6}, "doubts": ["Some of these results are doubtful; see the notes after them."], "limiting saddle, in r²SCAN": {"moving atoms": [{"element": "Al", "off the straight line": 0.41, "neighbours": {"Al": "1 at 2.58, 2 at 2.63, 1 at 2.82", "Sc": "1 at 2.96, 1 at 3.21"}}, {"element": "Al", "off the straight line": 0.29, "neighbours": {"Al": "1 at 2.57, 1 at 2.61, 1 at 2.65, 1 at 3.05", "Sc": "1 at 2.88, 1 at 3.14"}}, {"element": "Al", "off the straight line": 0.17, "neighbours": {"Al": "1 at 2.62, 1 at 2.63, 1 at 2.68, 1 at 2.83", "Sc": "1 at 2.96, 1 at 3.07"}}, {"element": "Al", "off the straight line": 0.22, "neighbours": {"Al": "1 at 2.61, 1 at 2.64, 1 at 2.72, 1 at 2.83, 1 at 3.14", "Sc": "1 at 2.94, 1 at 2.99"}}], "structure": {"elements, in order": "Al36Sc12Al67Sc18", "positions": [[0.0, 2.7414, 6.5], [-8.1733, 11.8794, 6.5], [2.0433, 7.3104, 6.5], [6.13, 7.3104, 6.5], [-10.2166, 10.0518, 7.4138], [-6.13, 10.0518, 7.4138], [0.0, 8.2242, 8.3276], [4.0866, 8.2242, 8.3276], [2.0433, 3.6552, 8.3276], [-6.13, 12.7932, 8.3276], [2.0433, 6.3966, 9.2414], [6.13, 6.3966, 9.2414], [4.0867, 11.8794, 6.5], [8.1733, 11.8794, 6.5], [-6.13, 7.3104, 6.5], [-2.0433, 7.3104, 6.5], [6.13, 10.0518, 7.4138], [10.2166, 10.0518, 7.4138], [-8.1733, 8.2242, 8.3276], [-4.0867, 8.2242, 8.3276], [6.13, 12.7932, 8.3276], [-2.0433, 3.6552, 8.3276], [-6.13, 6.3966, 9.2414], [-2.0433, 6.3966, 9.2414], [-4.0866, 11.8794, 6.5], [0.0, 11.8794, 6.5], [-2.0433, 16.4484, 6.5], [2.0433, 16.4484, 6.5], [-2.0433, 10.0518, 7.4138], [2.0433, 10.0518, 7.4138], [8.1733, 8.2242, 8.3276], [0.0, 17.3622, 8.3276], [-2.0433, 12.7932, 8.3276], [2.0433, 12.7932, 8.3276], [-2.0433, 15.5346, 9.2414], [2.0433, 15.5346, 9.2414], [0.0, 5.4828, 7.4138], [4.0866, 5.4828, 7.4138], [0.0, 1.8276, 9.2414], [-8.1733, 10.9656, 9.2414], [4.0867, 14.6208, 7.4138], [-4.0867, 5.4828, 7.4138], [4.0867, 10.9656, 9.2414], [8.1733, 10.9656, 9.2414], [-4.0866, 14.6208, 7.4138], [0.0, 14.6208, 7.4138], [-4.0866, 10.9656, 9.2414], [0.0, 10.9656, 9.2414], [0.0105, 4.5704, 10.2052], [4.0851, 4.5797, 10.1706], [-10.2193, 9.1243, 10.178], [-6.1276, 9.1121, 10.1458], [2.0333, 2.7695, 11.0646], [-6.1205, 11.9133, 11.0346], [0.0008, 0.9145, 12.0015], [-8.1609, 10.0218, 11.991], [2.0435, 5.5283, 12.1046], [6.1401, 5.5003, 12.0546], [2.081, 8.261, 12.9532], [6.1255, 8.2065, 13.0749], [0.0298, 6.4309, 14.0242], [4.1396, 6.427, 14.0624], [2.1061, 1.7379, 13.6666], [-6.1532, 10.9814, 13.6092], [2.0797, 4.7607, 14.8231], [4.0092, 2.9987, 15.6414], [-1.174, 2.6236, 16.0175], [1.4659, 2.5034, 16.0709], [2.0829, 7.369, 15.5665], [-6.1005, 13.6667, 14.7987], [4.0828, 13.7113, 10.1692], [-4.0852, 4.5749, 10.1716], [6.1301, 9.1277, 10.1717], [10.2197, 9.1228, 10.1591], [6.1296, 11.9161, 11.0351], [-2.0268, 2.7603, 11.0694], [4.0793, 10.0411, 11.9968], [8.1738, 10.0424, 11.9991], [-6.1342, 5.5205, 12.1018], [-2.0269, 5.4788, 12.005], [-6.1521, 8.2257, 12.9503], [-2.0462, 8.1695, 13.0844], [-8.2135, 6.379, 14.0734], [-4.0998, 6.4009, 14.0234], [6.1226, 10.9183, 13.6329], [-2.0838, 1.8608, 13.6937], [-6.0992, 4.6087, 14.8711], [8.5157, 12.1717, 15.6716], [1.8011, 11.0053, 16.2999], [3.9626, 12.2297, 15.655], [-6.1425, 7.2658, 15.5734], [-2.0146, 4.7786, 14.7018], [-4.0789, 13.7132, 10.1884], [-0.0127, 13.7149, 10.1799], [-2.0438, 9.1247, 10.1718], [2.0431, 9.1194, 10.1432], [-2.0531, 11.8958, 11.0702], [2.0337, 11.9113, 11.0391], [-4.0969, 10.0362, 11.9879], [0.0064, 10.0452, 11.9857], [-2.0538, 14.6626, 12.0801], [2.0314, 14.6262, 12.0483], [10.1984, 8.2684, 12.9724], [-10.1966, 8.1838, 13.0938], [8.1216, 6.435, 14.0573], [0.0218, 15.5709, 14.0443], [-2.0508, 10.8732, 13.73], [2.0524, 11.0177, 13.6576], [-2.0566, 13.9327, 14.7815], [-0.557, 11.9714, 15.7226], [-5.8951, 11.2365, 16.2092], [-3.3887, 11.9253, 15.8001], [-2.0431, 16.5073, 15.5772], [1.9185, 13.6558, 14.7911], [-6.03, 2.1012, 16.2875], [-0.0074, 7.3035, 11.1431], [4.1048, 7.2897, 11.1325], [0.0329, 3.6507, 13.0254], [4.0869, 3.6964, 12.8461], [-0.0384, 0.1807, 14.8207], [-8.0624, 9.2816, 14.87], [-8.1904, 7.275, 11.1393], [-4.0733, 7.2862, 11.1422], [4.088, 12.8272, 12.8544], [-4.1047, 3.6868, 12.8733], [4.0447, 9.3458, 14.8654], [8.1991, 9.3161, 14.8694], [8.156, 7.2976, 11.14], [0.0131, 16.4347, 11.1537], [-4.0728, 12.8033, 12.9384], [-0.0347, 12.8095, 12.9055], [-4.199, 9.2563, 14.8136], [0.0718, 9.2576, 14.791]]}}, "notes_on_the_results": {"doubts": ["Form 2 holds over 30% of these defects in RPBE, and its entropy is unsure, as it may not be a minimum. So the defect's own diffusion coefficient there may be severalfold off."]}}, "across [001]": {"the hops in one period of r²SCAN's route, each in some orientation and sense": [11, 8, 10], "limiting hop": {"r²SCAN": 11, "PBEsol": 11, "RPBE": 11}, "migration barrier, eV": {"r²SCAN": 1.21, "PBEsol": 1.11, "RPBE": 1.04, "spread": "0.18 eV, or 16% of their mean size"}, "rates": {"r²SCAN unstable mode, i THz": 3.8, "r²SCAN Vineyard prefactor from form 1, in the fixed cell, THz": 12.0, "modes too soft to be harmonic, which count as 0.7 THz, with a slightly unstable one negative": [0.6], "prefactor in a method with another limiting hop or lowest form, from r²SCAN's vibrations of those, as used, THz": {"PBEsol": 25.0, "RPBE": 6.5}, "log10 of the passages over one such saddle each way, per second, over the number of defects in the lowest form": {"100 °C": {"r²SCAN": -3.3, "PBEsol": -1.6, "RPBE": -1.2, "spread": 2.1}, "300 °C": {"r²SCAN": 2.4, "PBEsol": 3.6, "RPBE": 3.7, "spread": 1.3}, "400 °C": {"r²SCAN": 4.0, "PBEsol": 5.1, "RPBE": 5.0, "spread": 1.1}}}, "log10 of the defect's own diffusion coefficient at 300 °C, in cm²/s": {"r²SCAN": -12.3, "PBEsol": -10.7, "RPBE": -10.6}, "doubts": ["Some of these results are doubtful; see the notes after them."], "limiting saddle, in r²SCAN": {"moving atoms": [{"element": "Al", "off the straight line": 0.32, "neighbours": {"Sc": "2 at 2.75", "Al": "1 at 3.05, 1 at 3.21, 1 at 3.26"}}, {"element": "Al", "off the straight line": 0.01, "neighbours": {"Al": "1 at 2.59, 1 at 2.62, 1 at 2.74, 1 at 2.97", "Sc": "1 at 2.94, 1 at 2.96"}}, {"element": "Al", "off the straight line": 0.1, "neighbours": {"Al": "1 at 2.59, 1 at 2.63, 1 at 2.64, 1 at 2.79", "Sc": "1 at 2.99, 1 at 3.04"}}, {"element": "Al", "off the straight line": 0.03, "neighbours": {"Al": "1 at 2.60, 1 at 2.64, 1 at 2.76, 1 at 2.89, 1 at 3.22", "Sc": "1 at 2.92, 1 at 2.95"}}, {"element": "Al", "off the straight line": 0.15, "neighbours": {"Al": "2 at 2.59, 1 at 2.65, 1 at 2.91", "Sc": "1 at 2.99, 1 at 3.01"}}], "structure": {"elements, in order": "Al36Sc12Al67Sc18", "positions": [[0.0, 2.7414, 6.5], [-8.1733, 11.8794, 6.5], [2.0433, 7.3104, 6.5], [6.13, 7.3104, 6.5], [-10.2166, 10.0518, 7.4138], [-6.13, 10.0518, 7.4138], [0.0, 8.2242, 8.3276], [4.0866, 8.2242, 8.3276], [2.0433, 3.6552, 8.3276], [-6.13, 12.7932, 8.3276], [2.0433, 6.3966, 9.2414], [6.13, 6.3966, 9.2414], [4.0867, 11.8794, 6.5], [8.1733, 11.8794, 6.5], [-6.13, 7.3104, 6.5], [-2.0433, 7.3104, 6.5], [6.13, 10.0518, 7.4138], [10.2166, 10.0518, 7.4138], [-8.1733, 8.2242, 8.3276], [-4.0867, 8.2242, 8.3276], [6.13, 12.7932, 8.3276], [-2.0433, 3.6552, 8.3276], [-6.13, 6.3966, 9.2414], [-2.0433, 6.3966, 9.2414], [-4.0866, 11.8794, 6.5], [0.0, 11.8794, 6.5], [-2.0433, 16.4484, 6.5], [2.0433, 16.4484, 6.5], [-2.0433, 10.0518, 7.4138], [2.0433, 10.0518, 7.4138], [8.1733, 8.2242, 8.3276], [0.0, 17.3622, 8.3276], [-2.0433, 12.7932, 8.3276], [2.0433, 12.7932, 8.3276], [-2.0433, 15.5346, 9.2414], [2.0433, 15.5346, 9.2414], [0.0, 5.4828, 7.4138], [4.0866, 5.4828, 7.4138], [0.0, 1.8276, 9.2414], [-8.1733, 10.9656, 9.2414], [4.0867, 14.6208, 7.4138], [-4.0867, 5.4828, 7.4138], [4.0867, 10.9656, 9.2414], [8.1733, 10.9656, 9.2414], [-4.0866, 14.6208, 7.4138], [0.0, 14.6208, 7.4138], [-4.0866, 10.9656, 9.2414], [0.0, 10.9656, 9.2414], [0.0008, 4.5793, 10.1749], [4.0797, 4.5756, 10.173], [-10.2258, 9.1198, 10.1599], [-6.1381, 9.1162, 10.1491], [2.0386, 2.7474, 11.065], [-6.135, 11.9199, 11.0258], [0.0101, 0.8987, 12.0009], [-8.2103, 10.0373, 11.9902], [2.0427, 5.5185, 12.0753], [6.1308, 5.486, 12.0815], [2.0854, 8.2082, 12.9155], [6.1294, 8.2167, 13.1188], [-0.06, 6.409, 14.0856], [4.1588, 6.3885, 14.0519], [2.0358, 1.7959, 13.8644], [-6.1867, 11.0009, 13.5818], [2.036, 4.7013, 14.8097], [3.7385, 2.9098, 15.6932], [-2.0385, 4.4116, 14.8063], [0.2911, 2.8982, 15.6708], [2.0664, 7.2712, 15.5574], [-6.1374, 13.5808, 14.815], [4.0917, 13.7148, 10.1646], [-4.0854, 4.5786, 10.1728], [6.1387, 9.1174, 10.1598], [10.2144, 9.1158, 10.1567], [6.1375, 11.8836, 11.0617], [-2.044, 2.769, 11.0366], [4.1344, 10.0325, 11.9984], [8.1539, 10.0366, 12.0073], [-6.1272, 5.5226, 12.0779], [-2.0448, 5.4966, 12.0916], [-6.1721, 8.2107, 12.9046], [-2.049, 8.1972, 13.1424], [-8.2307, 6.3911, 14.0188], [-4.0398, 6.3975, 14.0737], [6.1269, 10.9514, 13.9049], [-2.0468, 1.8668, 13.6343], [-6.132, 4.6766, 14.8224], [7.9324, 12.0521, 15.6633], [1.869, 11.3699, 16.1407], [4.3226, 12.0806, 15.6612], [-6.1695, 7.2588, 15.5488], [-2.0449, 8.6974, 16.1469], [-4.0773, 13.709, 10.1876], [-0.0089, 13.7052, 10.2001], [-2.0421, 9.1238, 10.1659], [2.0508, 9.1169, 10.1589], [-2.0376, 11.8872, 11.0797], [2.0415, 11.9179, 11.0283], [-4.0956, 10.0364, 11.9806], [0.0024, 10.0409, 11.9825], [-2.0372, 14.6404, 12.1107], [2.0381, 14.6209, 12.0626], [10.2136, 8.2248, 12.9368], [-10.2245, 8.2068, 13.0996], [8.1119, 6.3626, 14.0787], [0.0615, 15.5024, 14.0731], [-2.069, 10.8626, 13.7773], [2.1214, 10.9969, 13.5685], [-2.0336, 13.8058, 14.8202], [-0.82, 11.7103, 15.9707], [-6.1441, 11.1737, 16.2187], [-3.6601, 11.9106, 15.7677], [-2.0459, 16.4248, 15.5452], [2.0908, 13.6908, 14.7757], [-2.0265, 1.9029, 16.2833], [-0.0236, 7.2911, 11.1589], [4.1214, 7.2847, 11.1381], [0.0236, 3.6742, 12.8701], [4.047, 3.6783, 12.8725], [-0.1198, 0.1125, 14.8261], [-8.0601, 9.2563, 14.8338], [-8.2062, 7.2879, 11.1287], [-4.0646, 7.291, 11.1535], [4.1331, 12.8211, 12.8453], [-4.1134, 3.6733, 12.8668], [3.9487, 9.2702, 14.8601], [8.2933, 9.253, 14.834], [8.1524, 7.2821, 11.158], [0.0173, 16.4239, 11.1517], [-4.0717, 12.7895, 12.9028], [-0.0144, 12.7694, 12.9643], [-4.355, 9.2705, 14.7625], [0.2571, 9.3028, 14.7602]]}}, "notes_on_the_results": {"doubts": ["Form 2 holds over 30% of these defects in RPBE, and its entropy is unsure, as it may not be a minimum. So the defect's own diffusion coefficient there may be severalfold off."]}}}, "for reference, copper's adatom on (111), calculated alike": {"migration barrier, eV": {"r²SCAN": 0.05, "PBEsol": 0.05, "RPBE": 0.05}, "activation energy, with its formation, eV": {"r²SCAN": 0.94, "PBEsol": 0.99, "RPBE": 0.75}}, "doubts": ["No wider cell was run, for its cost.", "Some of these results are doubtful; see the notes after them."], "notes_on_the_results": {"doubts": ["The potential's search left paths untried or unsettled that might be lower.", "Its lowest form, or one on its route, disturbs atoms half a cell apart, and so feels its own image. A larger cell could change its energies by more than in our tests. ", "In r²SCAN the Al adatom on (210) forms for under 0.15 eV, so in equilibrium this face wouldn't stay in this form."]}, "run_times": ["r²SCAN relaxation of the crystal, and its stresses in each functional, in the DFT code (4 atoms): 18 s on 16 vCPUs (AMD EPYC).", "r²SCAN relaxation of the clean face in the DFT code (44 atoms): 12 s on 16 vCPUs (AMD EPYC).", "r²SCAN relaxation, 17 runs (132 to 133 atoms): 10 to 13 s each on one H100.", "r²SCAN single point, with a search for lower electronic states, in the DFT code, 23 runs (132 to 133 atoms): 21 to 37 s each on one H100.", "PBEsol single point, with a search for lower electronic states, in the DFT code, 23 runs (132 to 133 atoms): 15 to 28 s each on one H100.", "RPBE single point, with a search for lower electronic states, in the DFT code, 23 runs (132 to 133 atoms): 15 to 29 s each on one H100.", "r²SCAN vibrations in the DFT code (132 atoms): 125 s on one H100.", "search for forms and paths on a learned potential (133 atoms): 20,076 s on 16 vCPUs (Intel Xeon Platinum 8259CL).", "r²SCAN single points on proposed structures in the DFT code, 10 runs (133 atoms): 9 to 15 s each on one H100.", "r²SCAN climbing-image elastic band in the DFT code, 22 runs (133 atoms): 23 to 52 s each on one H100.", "r²SCAN vibrations, for some of the atoms, in the DFT code, 24 runs (133 atoms): 94 to 122 s each on one H100.", "search for forms and paths on a learned potential (133 atoms): 10,390 s on 32 vCPUs (AMD EPYC 9755)."]}